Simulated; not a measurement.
{"formula": "La2Ni3Zn2", "space_group": "C2/m", "property": "Bader charges", "method": {"name": "r²SCAN, with Bader's analysis of the density", "program": "our DFT code", "known_error": "In our tests on over 100 crystals, our DFT code's and VASP's mean charges of an element differed by 0.01 e in the median, and by about 0.3 e at most, in perchlorates, where our DFT code's match a calculation with all the electrons."}, "notes": ["Sites are numbered by element in the order of the structure's list, and are given only where an element's atoms differ by 0.05 e or more.", "A Bader charge is not an oxidation state: in a salt it's usually smaller, and in an alloy it also counts how the atoms share the space.", "Our own script averages the atoms' charges, and gives any maximum of the density on a bond between two like atoms of a non-metal or metalloid to those atoms.", "Electrons between the atoms, as in an electride, count as an atom's unless the density has a maximum there."], "structure": {"cell": {"a": 11.139, "b": 4.135, "c": 7.548, "beta": 126.87}, "sites": [["La", "4i", 0.2941, 0, 0.2949], ["Ni", "2a", 0, 0, 0], ["Ni", "4i", 0.0098, 0, 0.3431], ["Zn", "4i", 0.4837, 0, 0.8214]], "relaxed_in": "r²SCAN", "starting_structure": "a calculated one from the Alexandria database"}, "values": {"mean_charges_e": {"La": 1.35, "Ni": -0.73, "Zn": -0.26}, "charges_of_unlike_sites_e": {"Ni1": -0.61, "Ni2": -0.79}, "mean_basin_volumes_Å3": {"La": 24.1, "Ni": 18.1, "Zn": 18.2}}, "ground_state": {"method": "r²SCAN", "program": "our DFT code", "energy_above_hull_meV_per_atom": 43, "magnetic_order": "none"}, "run_times": {"this_property": ["Our DFT code, r²SCAN single point with Bader charges (7 atoms, 672 k-points): 17 s on 16 vCPUs (AMD EPYC)."]}}